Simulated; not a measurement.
{"formula": "Y13Co2", "space_group": "P-1", "property": "Bader charges", "method": {"name": "r²SCAN, with Bader's analysis of the density", "program": "our DFT code", "known_error": "In our tests on over 100 crystals, our DFT code's and VASP's mean charges of an element differed by 0.01 e in the median, and by about 0.3 e at most, in perchlorates, where our DFT code's match a calculation with all the electrons."}, "notes": ["Sites are numbered by element in the order of the structure's list, and are given only where an element's atoms differ by 0.05 e or more.", "A Bader charge is not an oxidation state: in a salt it's usually smaller, and in an alloy it also counts how the atoms share the space.", "Our own script averages the atoms' charges, and gives any maximum of the density on a bond between two like atoms of a non-metal or metalloid to those atoms.", "Electrons between the atoms, as in an electride, count as an atom's unless the density has a maximum there.", "The remaining notes are on the crystal's structure and ground state.", "r²SCAN puts the magnetic metals Cr, Fe and Co too low in energy beside many of their compounds, so one that has been made can seem unstable, most of all where that element is among its competing phases.", "r²SCAN can give a metal moments that are too large, or that the real one lacks, and can choose the wrong order."], "structure": {"cell": {"a": 6.374, "b": 8.176, "c": 9.793, "alpha": 65.13, "beta": 84.56, "gamma": 82.48}, "sites": [["Y", "1a", 0, 0, 0], ["Y", "2i", 0.0647, 0.8426, 0.6891], ["Y", "2i", 0.1629, 0.6832, 0.3878], ["Y", "2i", 0.2272, 0.5428, 0.071], ["Y", "2i", 0.3107, 0.387, 0.7742], ["Y", "2i", 0.3974, 0.2299, 0.4536], ["Y", "2i", 0.4577, 0.0801, 0.1526], ["Co", "2i", 0.1951, 0.119, 0.721]], "relaxed_in": "r²SCAN", "starting_structure": "a calculated one from the Alexandria database"}, "values": {"mean_charges_e": {"Y": 0.53, "Co": -3.08}, "charges_of_unlike_sites_e": {"Y1": 1.06, "Y2": 0.67, "Y3": 0.53, "Y4": -0.12, "Y5": 0.63, "Y6": 0.59, "Y7": 0.61}, "mean_basin_volumes_Å3": {"Y": 28.9, "Co": 37.6}, "electrons_outside_the_atoms_per_formula_unit": 0.74}, "ground_state": {"method": "r²SCAN", "program": "our DFT code", "energy_above_hull_meV_per_atom": 57, "magnetic_order": "antiferromagnetic"}, "notes_on_the_results": {"notes": ["The density has maxima away from the nuclei, whose 0.74 electrons per formula unit belong to no atom."]}, "run_times": {"this_property": ["Our DFT code, r²SCAN single point with Bader charges (30 atoms, 120 k-points, spin-polarised): 22 min on 16 vCPUs (AMD EPYC)."]}}